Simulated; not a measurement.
{"formula": "Ba2HfTe4", "space_group": "P2_1/m", "property": "spin–orbit splittings at the band edges", "method": {"name": "r²SCAN with spin–orbit coupling", "program": "dft", "known_error": "In our tests on 11 semiconductors with no atom heavier than tellurium, r²SCAN's split-off energies were typically 5% under the measured ones (in Carrier and Wei, arXiv:cond-mat/0403409), while its gaps are usually too narrow, and its spin splittings have had only one test against measurement (Sakano et al., arXiv:1205.3005)."}, "notes": ["The bands, and so the gap, were made self-consistent with spin–orbit coupling, with no atom moved.", "The crystal has an inversion, which with time reversal keeps every level twofold, so no band's spins are split.", "Coordinates of k are in the reciprocal axes of the conventional cell.", "The remaining notes are on the crystal's structure and ground state.", "The gap in r²SCAN+rVV10 is typically 20 to 30% too narrow, by our tests."], "values": {"r²SCAN_gap_without_the_coupling_eV": 1.77, "r²SCAN_gap_with_the_coupling_eV": 1.7, "valence_top_at": "zone-boundary point k = (0.5, 0, 0)", "conduction_bottom_at": "zone-boundary point k = (0.5, 0, 0)", "valence_spin_splitting_meV": 0, "valence_spin_splitting_coefficient_α_eV_Å": 0, "conduction_spin_splitting_meV": 0, "conduction_spin_splitting_coefficient_α_eV_Å": 0}, "structure": {"cell": {"a": 7.8, "b": 7.725, "c": 9.701, "beta": 108.33}, "sites": [["Ba", "2e", 0.2171, 0.25, 0.0492], ["Ba", "2e", 0.2627, 0.25, 0.5691], ["Hf", "2e", 0.7748, 0.25, 0.1992], ["Te", "2e", 0.5747, 0.25, 0.3812], ["Te", "2e", 0.5956, 0.25, 0.9119], ["Te", "4f", 0.0154, 0.5125, 0.2651]], "relaxed_in": "r²SCAN+rVV10", "starting_structure": "a calculated one from the Alexandria database"}, "ground_state": {"method": "r²SCAN+rVV10", "program": "dft", "energy_above_hull_meV_per_atom": 81, "magnetic_order": "none"}, "notes_on_the_results": {"notes": ["Without the coupling, neither edge is a threefold level that lies clear of the other bands, so no split-off energy is given."]}, "run_times": {"this_property": ["r²SCAN single point (14 atoms, 3×3×3 k-mesh): 28 s on 4 vCPUs (Intel Xeon).", "r²SCAN single point (14 atoms, 72 k-points): 14 s on 16 vCPUs (Intel Xeon).", "r²SCAN single point with band energies (14 atoms, 3×3×3 k-mesh, bands at 56 k-points): 32 s on 16 vCPUs (Intel Xeon).", "r²SCAN single point with band energies, 2 runs (14 atoms, 3×3×3 k-mesh): 35 s (bands at 10 k-points) and 45 s (bands at 17 k-points) on 4 vCPUs (Intel Xeon).", "r²SCAN+SOC single point with band energies (14 atoms, 3×3×3 k-mesh, with a search for the band edges over many further k-points): 65 s on 16 vCPUs (Intel Xeon).", "Together these used 37 vCPU-minutes."]}}